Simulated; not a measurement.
{"formula": "La4Mg7Sn6", "space_group": "C2/m", "property": "Mössbauer parameters", "of": {"nucleus": "119Sn"}, "method": {"name": "r²SCAN", "program": "dft", "known_error": "In our tests its isomer shifts missed 27 measured ones by 0.12 mm/s on average, and its splittings were typically a quarter off, and too large for tin(II)."}, "notes": ["The parameters are for atoms at rest. Velocities are for the γ ray of 23.87 keV. The splitting has the sign of eQVzz, for the excited level's tabulated quadrupole moment Q of −132 mb (Stone, IAEA, INDC(NDS)-0833, 2021). A site's number counts its element's sites in the structure's order.", "The hyperfine field rests on the calculated magnetic order, leaves out its orbital and dipolar parts, and isn't given as a value. At Sb in Pd₂MnSb it was 15% too large (Phys. Rev. C 13, OSTI 7362589).", "The isomer shift is against CaSnO₃ or SnO₂, from the density at the nucleus by a straight line that is fitted to the measured shifts of 27 sites. How well it ranks similar crystals hasn't been tested.", "Spin–orbit coupling is left out, which can move the gradients at and beside Sn. In our tests it moved some heavy elements' by next to nothing, and Bi's in Bi₂Se₃ by over half.", "The gradients are those of the magnetic state, whose order, uneven filling of the orbitals or slight distortion can give a site a gradient or an asymmetry that the structure's symmetry forbids."], "caution": "The crystal's structure or ground state is in some doubt; see the notes after the results.", "structure": {"cell": {"a": 17.7, "b": 4.745, "c": 13.227, "beta": 122.32}, "sites": [["La", "4i", 0.1262, 0, 0.3382], ["La", "4i", 0.234, 0, 0.1152], ["Mg", "2a", 0, 0, 0], ["Mg", "4i", 0.1897, 0, 0.6578], ["Mg", "4i", 0.4356, 0, 0.1015], ["Mg", "4i", 0.4596, 0, 0.3608], ["Sn", "4i", 0.1071, 0, 0.8099], ["Sn", "4i", 0.3502, 0, 0.4719], ["Sn", "4i", 0.3816, 0, 0.8484]], "relaxed_in": "r²SCAN", "starting_structure": "a guess, made by putting other elements into another crystal's structure, and relaxing or resizing it with learned potentials"}, "values": {"sites": {"Sn1": {"isomer_shift_mm_per_s": 1.8, "quadrupole_splitting_mm_per_s": 0.83, "Vzz_1e21_V_per_m2": -9.3, "asymmetry": 0.67, "Vzz_axis": "at 86° to its shortest bond (to Mg)", "contact_hyperfine_field_T": null}, "Sn2": {"isomer_shift_mm_per_s": 1.87, "quadrupole_splitting_mm_per_s": 0.63, "Vzz_1e21_V_per_m2": -6.96, "asymmetry": 0.74, "Vzz_axis": "along b", "contact_hyperfine_field_T": null}, "Sn3": {"isomer_shift_mm_per_s": 1.86, "quadrupole_splitting_mm_per_s": -0.68, "Vzz_1e21_V_per_m2": 8.1, "asymmetry": 0.25, "Vzz_axis": "at 54° to its shortest bond (to Mg)", "contact_hyperfine_field_T": null}}, "mean_isomer_shift_mm_per_s": 1.85}, "ground_state": {"method": "r²SCAN", "program": "dft", "energy_above_hull_meV_per_atom": 0, "magnetic_order": "ferromagnetic", "kind_of_order_is_decided_in_this_method": false}, "notes_on_the_results": {"notes": ["At Sn1 the calculation gives a contact hyperfine field of +0.6 T, counted as positive along the crystal's net spin moment.", "At Sn2 the calculation gives a contact hyperfine field of +1.0 T, counted as positive along the crystal's net spin moment.", "At Sn3 the calculation gives a contact hyperfine field of −0.1 T, counted as positive along the crystal's net spin moment.", "By Löwdin's projections, Sn1's valence shell holds 1.55 s and 3.90 p electrons, of which the p orbital along the axis of Vzz holds 1.30 electrons, and the two across it 1.30 each on average; Sn2's valence shell holds 1.55 s and 3.92 p electrons, of which the p orbital along the axis of Vzz holds 1.35 electrons, and the two across it 1.28 each on average; Sn3's valence shell holds 1.53 s and 3.75 p electrons, of which the p orbital along the axis of Vzz holds 1.24 electrons, and the two across it 1.25 each on average. These counts move charge from anions to cations, so they compare only between sites with like neighbours, and to about 0.03 electron. In our tests an imbalance of under 0.2 electron followed the gradient poorly. In a few test crystals an s electron was worth about +3.6 mm/s of shift, and a p electron −0.4.", "The remaining notes are on the crystal's structure and ground state.", "The magnetic order is undecided, since the lowest states are too close to rank with confidence. DFT often gives a metal weak moments that the real one lacks, so this one's may not be real."]}, "run_times": {"this_property": ["r²SCAN single point with electric field gradients, 2 runs (17 atoms, spin-polarised): 93 s (225 k-points) and 3.5 min (450 k-points) on 16 vCPUs (AMD EPYC).", "r²SCAN single point (17 atoms, 225 k-points, spin-polarised): 2.5 min on 16 vCPUs (AMD EPYC).", "Together these used 2.0 vCPU-hours."]}}